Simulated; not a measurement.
{"formula": "CaIr2GeSi", "space_group": "I4mm", "property": "electric field gradients and quadrupole couplings", "method": {"name": "r²SCAN", "program": "dft", "known_error": "These runs use's own PAW data, which differ from the ground state's."}, "notes": ["The gradients are for atoms at rest. Vzz is the tensor's principal value of largest size. A coupling is the size of eQVzz/h, for the isotope's tabulated quadrupole moment Q (Stone, IAEA, INDC(NDS)-0833, 2021).", "Spin–orbit coupling is left out, which can move the gradients at and beside Ir. In our tests it moved some heavy elements' by next to nothing, and Bi's in Bi₂Se₃ by over half."], "caution": "Some of these results are doubtful; see the notes after them.", "values": {"sites": {"Ca": {"Vzz_1e21_V_per_m2": -2.25, "asymmetry": 0.0, "isotope": "43Ca", "quadrupole_coupling_size_MHz": 2.22, "highest_NQR_line_MHz": 0.476}, "Ir": {"Vzz_1e21_V_per_m2": -5.44, "asymmetry": 0.7, "Vzz_axis": "at right angles to c", "isotope": "191Ir", "quadrupole_coupling_size_MHz": 107, "highest_NQR_line_MHz": 57.8}, "Ge": {"Vzz_1e21_V_per_m2": 0.85, "asymmetry": 0.0, "isotope": "73Ge", "quadrupole_coupling_size_MHz": 4.01, "highest_NQR_line_MHz": 0.668}, "Si": {"Vzz_1e21_V_per_m2": 2.21, "asymmetry": 0.0}}}, "structure": {"cell": {"a": 4.12, "c": 10.174}, "sites": [["Ca", "2a", 0, 0, 0], ["Ir", "4b", 0, 0.5, 0.2449], ["Ge", "2a", 0, 0, 0.3794], ["Si", "2a", 0, 0, 0.6305]], "relaxed_in": "r²SCAN", "starting_structure": "a guess, made by putting other elements into another crystal's structure, and relaxing or resizing it with learned potentials"}, "ground_state": {"method": "r²SCAN", "program": "dft", "energy_above_hull_meV_per_atom": 0, "magnetic_order": "none"}, "notes_on_the_results": {"notes": ["By Löwdin's projections in the DFT code, Ir's d orbitals hold 8.12 electrons, and dxy + dx²−y² − (dxz + dyz)/2 − dz² is +0.09, with z along the axis of Vzz. These counts move charge from anions to cations, so they compare only between sites with like neighbours, and to about 0.03 electron. A positive imbalance makes Vzz more positive, but uneven p orbitals, which aren't counted, often outweigh it.", "The gradient at Ir is less sure than the known error says.", "At Ca, Ge and Si, a coarser mesh of k-points may change the gradient by up to a quarter, or by 0.04 × 10²¹ V/m² where it is small."]}, "run_times": {"this_property": ["r²SCAN single point with electric field gradients (5 atoms, 4,608 k-points): 94 s on 4 vCPUs (Intel Xeon).", "r²SCAN single point with electric field gradients on a coarser k-mesh as a check (5 atoms, 2,304 k-points): 39 s on 4 vCPUs (Intel Xeon).", "r²SCAN single point (5 atoms, 972 k-points): 17 s on 4 vCPUs (AMD EPYC).", "Together these used 10 vCPU-minutes."]}}